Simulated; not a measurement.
{"series": "H and F, at the vacancy that O257 leaves in a stack of amorphous HfO₂ on amorphous InGa₃Zn₂O₈, and in stacks made from the same glass, by the channel's share of In among In and Ga", "what_changes": "the channel's share of In among In and Ga, and with it the glass's own bonds and built-in field, as it rearranged when its cations were replaced. So a change between members is partly an accident of this small cell, and needn't have the sign of the mean over a film", "about": "These values are gathered from the members' own records, and the series may have further members that aren't given here. A pair of members is compared in the methods that have both. The methods disagree on it if two put it in opposite orders, each by more than any stated margin, and it's otherwise too close to tell if one is within that margin. Signs are counted likewise. A percentage is null where the mean size is within the margin. Agreement between methods doesn't show that they're right.", "quantities": [{"quantity": "the binding energy against the free atoms or radicals, in eV, with the Fermi level at mid-gap in the material that each member names", "methods_and_checks": ["Plane-wave PAW DFT, with waves that fade out about a cutoff of 510 eV and end at 561, the one k-point (¼, ¼, ¼) and 0.01 eV of Gaussian smearing. The meta-GGA r²SCAN and the screened hybrid HSE06 each relaxed all the atoms, at a fixed lattice. The learned potential PET-MAD proposed the forms. Each defect is in its lowest held charge, and a group such as OH is whole unless a note says otherwise. A layer's band edges are calculated apart, in the same functional on a k-mesh, and lined up by the potential at its inner atoms. They are the bulk material's, and lack a thin layer's confinement, though a monolayer's are those of the lone sheet. A crystal's have r²SCAN's shift from spin–orbit coupling, which nothing else has, and a glass's lie in the tails of its bands. Against 10 measured activation energies of H₂'s reaction with dangling bonds and of the H's loss, with zero-point terms, HSE06 was 0.35 eV off on average (16% of their size). That missed our marks, but beat predicting no change between like cases. The others' mean misses were: HISS 0.36 eV (17%), r²SCAN 0.39 eV (18%). At the Si and Ge of a channel, its barriers counted from H₂ in the gas were on average 0.33 eV too low (21%), and its energies to free an H atom 0.48 eV too high (18%). Some of the measured barriers count from H₂ dissolved in the oxide, which could move that first error by 0.1 eV (6%) either way. Those are all in Si, SiGe, SiC or SiO₂, and no other material's, passivant's or step's energy was checked. r²SCAN's anharmonic X–H stretches were on average 2.6% from 12 measured ones, some of them on free surfaces. That failed our check, as it did no better between like cases than predicting no change. Against 10 measured levels of dangling bonds at Si and SiC under SiO₂, HSE06 was 0.58 eV off on average (28% of the gap). That failed our check, as it did no better between like cases than predicting no change. On Si its +1/0 levels were on average 0.31 eV too low (28%), and its 0/−1 levels 0.13 eV too high (12%). On SiC those of a C adatom over a second-layer C, which may not be the measured centre, were 2.01 eV too high (62%). Against 46 measured levels of main-group defects in bulk crystals, placed in the middle of such stacks' channels, HSE06 gave a value for 43, and was 0.13 eV off on average (7% of the gap). That missed our marks, but beat predicting no change between like cases. Against 24 measured levels of transition metals placed likewise, HSE06 was 0.18 eV off on average (13% of the gap). That passed our check. Against 9 measured levels in insulators, which are less surely assigned, HSE06 gave a value for 7, and was 0.54 eV off on average (8% of the insulator's calculated gap), mostly too low. That missed our marks, but beat predicting no change between like cases. Against 36 measured valence offsets at insulators, HSE06 was 0.73 eV off on average (36% of their size), mostly too low. That missed our marks, but beat predicting no change between like cases. HSE06's isotropic hyperfine couplings were a median of 22% from 9 measured ones. That missed our marks, but beat predicting no change between like cases."], "members": [{"member": "25%: a vacancy of O, with amorphous InGa₃Zn₂O₈", "note": "At mid-gap HSE06 has the charge +2 when bare, and +2 with the passivant. Bare: In HSE06's charge +2 and +1 the atoms that have moved or rebonded reach nearly or right across the cell, so that form may need its own periodic images. In HSE06's charge +1 the passivant has left the defect's own atoms, and bonds to O114 and Hf161. In HSE06's charge 0 the passivant has left the defect's own atoms, and bonds to O114 and Hf161. Bare: In r²SCAN charge +2 lies 0.56 eV lower, by its relaxation alone, once the defect has moved to a site nearby, which isn't counted here. Bare: In HSE06 these atoms have left their sites in the clean stack, by up to 1.5 Å: in charge +1, Zn51. The energies and levels of such a charge include that rearrangement.", "HSE06": 7.08, "HISS": 7.22, "r²SCAN": 7.38}, {"member": "75%: a vacancy of O, with amorphous In₃GaZn₂O₈", "note": "At mid-gap HSE06 has the charge +2 when bare, and +2 with the passivant.", "HSE06": 8.48, "HISS": 8.74, "r²SCAN": 8.73}], "agreement": {"margin": 0.05, "all methods": {"on_each_member's_sign": {"agree": 2, "disagree": 0}, "on_each_pair's_order": {"agree": 1, "disagree": 0}}, "HISS against HSE06": {"on_each_member's_sign": {"agree": 2, "disagree": 0}, "on_each_pair's_order": {"agree": 1, "disagree": 0}, "mean_difference": 0.2, "mean_absolute_difference_as_percent_of_the_mean_size": 2.6, "mean_absolute_difference_in_changes_between_members_as_percent_of_their_mean_size": 8.6}, "r²SCAN against HSE06": {"on_each_member's_sign": {"agree": 2, "disagree": 0}, "on_each_pair's_order": {"agree": 1, "disagree": 0}, "mean_difference": 0.275, "mean_absolute_difference_as_percent_of_the_mean_size": 3.5, "mean_absolute_difference_in_changes_between_members_as_percent_of_their_mean_size": 3.6}}}, {"quantity": "the energy that passivation takes up, in eV, with atoms exchanged with their elements and the Fermi level at mid-gap in the material that each member names", "methods_and_checks": ["Plane-wave PAW DFT, with waves that fade out about a cutoff of 510 eV and end at 561, the one k-point (¼, ¼, ¼) and 0.01 eV of Gaussian smearing. The meta-GGA r²SCAN and the screened hybrid HSE06 each relaxed all the atoms, at a fixed lattice. The learned potential PET-MAD proposed the forms. Each defect is in its lowest held charge, and a group such as OH is whole unless a note says otherwise. A layer's band edges are calculated apart, in the same functional on a k-mesh, and lined up by the potential at its inner atoms. They are the bulk material's, and lack a thin layer's confinement, though a monolayer's are those of the lone sheet. A crystal's have r²SCAN's shift from spin–orbit coupling, which nothing else has, and a glass's lie in the tails of its bands. Against 10 measured activation energies of H₂'s reaction with dangling bonds and of the H's loss, with zero-point terms, HSE06 was 0.35 eV off on average (16% of their size). That missed our marks, but beat predicting no change between like cases. The others' mean misses were: HISS 0.36 eV (17%), r²SCAN 0.39 eV (18%). At the Si and Ge of a channel, its barriers counted from H₂ in the gas were on average 0.33 eV too low (21%), and its energies to free an H atom 0.48 eV too high (18%). Some of the measured barriers count from H₂ dissolved in the oxide, which could move that first error by 0.1 eV (6%) either way. Those are all in Si, SiGe, SiC or SiO₂, and no other material's, passivant's or step's energy was checked. r²SCAN's anharmonic X–H stretches were on average 2.6% from 12 measured ones, some of them on free surfaces. That failed our check, as it did no better between like cases than predicting no change. Against 10 measured levels of dangling bonds at Si and SiC under SiO₂, HSE06 was 0.58 eV off on average (28% of the gap). That failed our check, as it did no better between like cases than predicting no change. On Si its +1/0 levels were on average 0.31 eV too low (28%), and its 0/−1 levels 0.13 eV too high (12%). On SiC those of a C adatom over a second-layer C, which may not be the measured centre, were 2.01 eV too high (62%). Against 46 measured levels of main-group defects in bulk crystals, placed in the middle of such stacks' channels, HSE06 gave a value for 43, and was 0.13 eV off on average (7% of the gap). That missed our marks, but beat predicting no change between like cases. Against 24 measured levels of transition metals placed likewise, HSE06 was 0.18 eV off on average (13% of the gap). That passed our check. Against 9 measured levels in insulators, which are less surely assigned, HSE06 gave a value for 7, and was 0.54 eV off on average (8% of the insulator's calculated gap), mostly too low. That missed our marks, but beat predicting no change between like cases. Against 36 measured valence offsets at insulators, HSE06 was 0.73 eV off on average (36% of their size), mostly too low. That missed our marks, but beat predicting no change between like cases. HSE06's isotropic hyperfine couplings were a median of 22% from 9 measured ones. That missed our marks, but beat predicting no change between like cases."], "members": [{"member": "25%: a vacancy of O, with amorphous InGa₃Zn₂O₈", "note": "At mid-gap HSE06 has the charge +2 when bare, and +2 with the passivant. Bare: In HSE06's charge +2 and +1 the atoms that have moved or rebonded reach nearly or right across the cell, so that form may need its own periodic images. In HSE06's charge +1 the passivant has left the defect's own atoms, and bonds to O114 and Hf161. In HSE06's charge 0 the passivant has left the defect's own atoms, and bonds to O114 and Hf161. Bare: In r²SCAN charge +2 lies 0.56 eV lower, by its relaxation alone, once the defect has moved to a site nearby, which isn't counted here. Bare: In HSE06 these atoms have left their sites in the clean stack, by up to 1.5 Å: in charge +1, Zn51. The energies and levels of such a charge include that rearrangement.", "HSE06": -4.04, "HISS": -4.31, "r²SCAN": -4.19}, {"member": "75%: a vacancy of O, with amorphous In₃GaZn₂O₈", "note": "At mid-gap HSE06 has the charge +2 when bare, and +2 with the passivant.", "HSE06": -5.43, "HISS": -5.83, "r²SCAN": -5.54}], "agreement": {"margin": 0.05, "all methods": {"on_each_member's_sign": {"agree": 2, "disagree": 0}, "on_each_pair's_order": {"agree": 1, "disagree": 0}}, "HISS against HSE06": {"on_each_member's_sign": {"agree": 2, "disagree": 0}, "on_each_pair's_order": {"agree": 1, "disagree": 0}, "mean_difference": -0.335, "mean_absolute_difference_as_percent_of_the_mean_size": 7.1, "mean_absolute_difference_in_changes_between_members_as_percent_of_their_mean_size": 9.4}, "r²SCAN against HSE06": {"on_each_member's_sign": {"agree": 2, "disagree": 0}, "on_each_pair's_order": {"agree": 1, "disagree": 0}, "mean_difference": -0.13, "mean_absolute_difference_as_percent_of_the_mean_size": 2.7, "mean_absolute_difference_in_changes_between_members_as_percent_of_their_mean_size": 2.9}}}, {"quantity": "the level +2/0 with the passivant, in eV over the valence edge of the material that each member names", "methods_and_checks": ["Plane-wave PAW DFT, with waves that fade out about a cutoff of 510 eV and end at 561, the one k-point (¼, ¼, ¼) and 0.01 eV of Gaussian smearing. The meta-GGA r²SCAN and the screened hybrid HSE06 each relaxed all the atoms, at a fixed lattice. The learned potential PET-MAD proposed the forms. Each defect is in its lowest held charge, and a group such as OH is whole unless a note says otherwise. A layer's band edges are calculated apart, in the same functional on a k-mesh, and lined up by the potential at its inner atoms. They are the bulk material's, and lack a thin layer's confinement, though a monolayer's are those of the lone sheet. A crystal's have r²SCAN's shift from spin–orbit coupling, which nothing else has, and a glass's lie in the tails of its bands. Against 10 measured activation energies of H₂'s reaction with dangling bonds and of the H's loss, with zero-point terms, HSE06 was 0.35 eV off on average (16% of their size). That missed our marks, but beat predicting no change between like cases. The others' mean misses were: HISS 0.36 eV (17%), r²SCAN 0.39 eV (18%). At the Si and Ge of a channel, its barriers counted from H₂ in the gas were on average 0.33 eV too low (21%), and its energies to free an H atom 0.48 eV too high (18%). Some of the measured barriers count from H₂ dissolved in the oxide, which could move that first error by 0.1 eV (6%) either way. Those are all in Si, SiGe, SiC or SiO₂, and no other material's, passivant's or step's energy was checked. r²SCAN's anharmonic X–H stretches were on average 2.6% from 12 measured ones, some of them on free surfaces. That failed our check, as it did no better between like cases than predicting no change. Against 10 measured levels of dangling bonds at Si and SiC under SiO₂, HSE06 was 0.58 eV off on average (28% of the gap). That failed our check, as it did no better between like cases than predicting no change. On Si its +1/0 levels were on average 0.31 eV too low (28%), and its 0/−1 levels 0.13 eV too high (12%). On SiC those of a C adatom over a second-layer C, which may not be the measured centre, were 2.01 eV too high (62%). Against 46 measured levels of main-group defects in bulk crystals, placed in the middle of such stacks' channels, HSE06 gave a value for 43, and was 0.13 eV off on average (7% of the gap). That missed our marks, but beat predicting no change between like cases. Against 24 measured levels of transition metals placed likewise, HSE06 was 0.18 eV off on average (13% of the gap). That passed our check. Against 9 measured levels in insulators, which are less surely assigned, HSE06 gave a value for 7, and was 0.54 eV off on average (8% of the insulator's calculated gap), mostly too low. That missed our marks, but beat predicting no change between like cases. Against 36 measured valence offsets at insulators, HSE06 was 0.73 eV off on average (36% of their size), mostly too low. That missed our marks, but beat predicting no change between like cases. HSE06's isotropic hyperfine couplings were a median of 22% from 9 measured ones. That missed our marks, but beat predicting no change between like cases."], "members": [{"member": "25%: a vacancy of O, with amorphous InGa₃Zn₂O₈", "note": "In HSE06's charge +1 the passivant has left the defect's own atoms, and bonds to O114 and Hf161. In HSE06's charge 0 the passivant has left the defect's own atoms, and bonds to O114 and Hf161. Bare: In r²SCAN charge +2 lies 0.56 eV lower, by its relaxation alone, once the defect has moved to a site nearby, which isn't counted here. Bare: In HSE06 these atoms have left their sites in the clean stack, by up to 1.5 Å: in charge +1, Zn51. The energies and levels of such a charge include that rearrangement.", "HSE06": 3.16, "HISS": 3.75, "TASK": 2.56, "r²SCAN": 2.21}, {"member": "75%: a vacancy of O, with amorphous In₃GaZn₂O₈", "HSE06": 2.51, "HISS": 3.06, "TASK": 1.54, "r²SCAN": 1.54}], "agreement": {"margin": 0.05, "HISS against HSE06": {"on_each_member's_sign": {"agree": 2, "disagree": 0}, "on_each_pair's_order": {"agree": 1, "disagree": 0}, "mean_difference": 0.57, "mean_absolute_difference_as_percent_of_the_mean_size": 20.1, "mean_absolute_difference_in_changes_between_members_as_percent_of_their_mean_size": 6.2}, "TASK against HSE06": {"on_each_member's_sign": {"agree": 2, "disagree": 0}, "on_each_pair's_order": {"agree": 1, "disagree": 0}, "mean_difference": -0.785, "mean_absolute_difference_as_percent_of_the_mean_size": 27.7, "mean_absolute_difference_in_changes_between_members_as_percent_of_their_mean_size": 56.9}, "r²SCAN against HSE06": {"on_each_member's_sign": {"agree": 2, "disagree": 0}, "on_each_pair's_order": {"agree": 1, "disagree": 0}, "mean_difference": -0.96, "mean_absolute_difference_as_percent_of_the_mean_size": 33.9, "mean_absolute_difference_in_changes_between_members_as_percent_of_their_mean_size": 3.1}}}]}